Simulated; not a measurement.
{"series": "MoF6* + Al* → MoF5* + AlF*, on the clean faces of conductors", "what_changes": "the face", "about": "These values are gathered from the members' own records, and the series may have further members that aren't given here. A pair of members is compared in the methods that have both. The methods disagree on it if two put it in opposite orders, each by more than any stated margin, and it's otherwise too close to tell if one is within that margin. Signs are counted likewise. A percentage is null where the mean size is within the margin. Agreement between methods doesn't show that they're right.", "quantities": [{"quantity": "the reaction's energy, in eV", "methods_and_checks": ["Plane-wave PAW DFT. rev-vdW-DF2 made the structures and vibrations, from starts that learned potentials proposed, and r²SCAN+rVV10, optB88-vdW and RPBE are single points on those structures. optB88-vdW is close kin to rev-vdW-DF2, so their agreement shows little, and RPBE has no dispersion, so it binds large fragments too weakly. A star marks what is adsorbed. Each fragment is alone in its cell on a clean face, where a film that grows is crowded and rough. Energies are electronic, with no zero-point energy unless they say so. Against 9 binding energies of H, O and small molecules on Ru, Rh and Ir, derived from measurements, the mean absolute error was 0.33 eV (29% of the mean size) in rev-vdW-DF2, 0.49 (43%) in r²SCAN+rVV10, 0.33 (29%) in optB88-vdW and 0.29 (25%) in RPBE. In rev-vdW-DF2, all of them were too strong. RPBE's error is mostly that of NH₃ and two alkanes, which it binds too weakly or not at all. In rev-vdW-DF2, 7 differences between them of over 0.2 eV (0.61 on average) were 25% off, and 100% had the right sign. So rev-vdW-DF2 missed our pass mark (0.2 eV and 25%, with differences under 50% off and 85% right in sign). Trends between faces are barely tested. No measured case had a halogen, a precursor or a large ligand, or was on Mo or a compound. In all 26 whole reactions that were checked against tabulated enthalpies (of metal halides, carbonyls and RuO₄), all four methods put the way from the gaseous precursor to the film too far uphill, by a mean 1.6 to 1.9 eV a molecule (47% to 57% of the mean size). Their spread doesn't show this error, and how it's shared among the steps is unknown."], "members": [{"member": "Mo(110)", "note": "MoF6* is taken as it lands from the gas, with no full bond from its Mo to the slab. A form with one may be much lower, and may be the one in which it lands on another face. ", "rev-vdW-DF2": -2.55, "r²SCAN+rVV10": -2.55, "optB88-vdW": -2.48, "RPBE": -2.57}, {"member": "Mo(111)", "note": "MoF6* is taken as it lands from the gas, with no full bond from its Mo to the slab. A form with one may be much lower, and may be the one in which it lands on another face.", "rev-vdW-DF2": -2.54, "r²SCAN+rVV10": -2.64, "optB88-vdW": -2.39, "RPBE": -1.78}], "agreement": {"margin": 0.05, "all methods but RPBE": {"on_each_member's_sign": {"agree": 2, "disagree": 0}, "on_each_pair's_order": {"agree": 0, "disagree": 1}}, "all methods": {"on_each_member's_sign": {"agree": 2, "disagree": 0}, "on_each_pair's_order": {"agree": 0, "disagree": 1}}, "r²SCAN+rVV10 against rev-vdW-DF2": {"on_each_member's_sign": {"agree": 2, "disagree": 0}, "on_each_pair's_order": {"agree": 0, "disagree": 0, "too_close_to_tell": 1}, "mean_difference": -0.05, "mean_absolute_difference_as_percent_of_the_mean_size": 2.0, "mean_absolute_difference_in_changes_between_members_as_percent_of_their_mean_size": null}, "optB88-vdW against rev-vdW-DF2": {"on_each_member's_sign": {"agree": 2, "disagree": 0}, "on_each_pair's_order": {"agree": 0, "disagree": 0, "too_close_to_tell": 1}, "mean_difference": 0.11, "mean_absolute_difference_as_percent_of_the_mean_size": 4.3, "mean_absolute_difference_in_changes_between_members_as_percent_of_their_mean_size": null}, "RPBE against rev-vdW-DF2": {"on_each_member's_sign": {"agree": 2, "disagree": 0}, "on_each_pair's_order": {"agree": 0, "disagree": 0, "too_close_to_tell": 1}, "mean_difference": 0.37, "mean_absolute_difference_as_percent_of_the_mean_size": 15.3, "mean_absolute_difference_in_changes_between_members_as_percent_of_their_mean_size": null}}}, {"quantity": "the barrier, as the rise from the reactants to the highest of them, the top and the products, in eV", "methods_and_checks": ["Plane-wave PAW DFT. rev-vdW-DF2 made the structures and vibrations, from starts that learned potentials proposed, and r²SCAN+rVV10, optB88-vdW and RPBE are single points on those structures. optB88-vdW is close kin to rev-vdW-DF2, so their agreement shows little, and RPBE has no dispersion, so it binds large fragments too weakly. A star marks what is adsorbed. Each fragment is alone in its cell on a clean face, where a film that grows is crowded and rough. Energies are electronic, with no zero-point energy unless they say so. Against 15 barriers of small molecules on Ru, Rh, Ir and NiAl, derived from measurements (three are those of functionals that match molecular beams, one of them RPBE), the mean absolute error was 0.41 eV (46% of the mean size) in rev-vdW-DF2, 0.50 (55%) in r²SCAN+rVV10, 0.35 (39%) in optB88-vdW and 0.16 (18%) in RPBE. On average rev-vdW-DF2 put the 7 from the gas 0.56 eV (77%) too low, the 5 splittings on the surface 0.29 eV (31%) too low and the 3 recombinations 0.28 eV (22%) too high. In rev-vdW-DF2, 29 differences between them of over 0.2 eV (0.87 on average) were 58% off, and 86% had the right sign. So rev-vdW-DF2 missed our pass mark (0.2 eV and 25%, with differences under 50% off and 85% right in sign). RPBE met it. Trends between faces are barely tested. No measured case had a halogen, a precursor or a large ligand, or was on Mo or a silicide. In all 26 whole reactions that were checked against tabulated enthalpies (of metal halides, carbonyls and RuO₄), all four methods put the way from the gaseous precursor to the film too far uphill, by a mean 1.6 to 1.9 eV a molecule (47% to 57% of the mean size). Their spread doesn't show this error, and how it's shared among the steps is unknown."], "members": [{"member": "Mo(110)", "note": "MoF6* is taken as it lands from the gas, with no full bond from its Mo to the slab. A form with one may be much lower, and may be the one in which it lands on another face. ", "rev-vdW-DF2": 0.25, "r²SCAN+rVV10": 0.28, "optB88-vdW": 0.2, "RPBE": 0.09}, {"member": "Mo(111)", "note": "Further bonds part past its top. MoF6* is taken as it lands from the gas, with no full bond from its Mo to the slab. A form with one may be much lower, and may be the one in which it lands on another face.", "r²SCAN+rVV10": 0.86, "optB88-vdW": 0.65, "RPBE": 0.96}]}]}